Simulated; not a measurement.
{"formula": "Na3SbO4", "space_group": "P2/c", "property": "dielectric response", "method": {"name": "r²SCAN perturbation theory, at 0 K", "program": "dft", "known_error": "In our tests against measurements, in r²SCAN, electronic permittivities of main-group and closed-shell compounds were typically 4% too high (65 crystals), and static ones under 20 were 4% off (85, mostly measured at room temperature)."}, "notes": ["The indices and the reflectance, at normal incidence, hold well below the gap and above the vibrations, and the polarisability is by Clausius and Mossotti's relation. A single permittivity is a mean over directions, and the single index and the reflectance follow from the mean electronic permittivity. The principal indices are listed lowest first, and the birefringence is their spread.", "Tensors have x along a and y in the plane of a and b, and a Born tensor is that of the atom at its site's listed position, with a row for each direction of the field. An element's sites are numbered in the structure's order.", "The listed frequencies are harmonic, at Γ and transverse, with each degenerate set given once. Stability away from Γ wasn't calculated.", "The values leave out spin–orbit coupling.", "The remaining notes are on the crystal's structure and ground state.", "The gap in r²SCAN is typically 20 to 30% too narrow, by our tests."], "values": {"static_permittivity": 10.0, "electronic_permittivity": 3.01, "ionic_permittivity": 7.02, "refractive_index": 1.74, "principal_refractive_indices": [1.672, 1.732, 1.8], "birefringence": 0.128, "reflectance_below_the_gap": 0.072, "electronic_polarisability_Å3_per_formula_unit": 9.29, "static_permittivity_tensor": [[8.22, 0, 0.26], [0, 9.46, 0], [0.26, 0, 12.4]], "electronic_permittivity_tensor": [[2.81, 0, -0.09], [0, 3.0, 0], [-0.09, 0, 3.22]], "born_charges_e": [{"site": "Na1", "mean": 1.16, "tensor": [[1.21, 0, 0.13], [0, 1.25, 0], [0.19, 0, 1.01]]}, {"site": "Na2", "mean": 1.03, "tensor": [[1.3, 0, 0.08], [0, 0.76, 0], [0.05, 0, 1.03]]}, {"site": "Na3", "mean": 0.97, "tensor": [[0.75, 0, -0.12], [0, 1.21, 0], [-0.15, 0, 0.97]]}, {"site": "Sb", "mean": 3.99, "tensor": [[3.23, 0, -0.46], [0, 3.88, 0], [-0.51, 0, 4.87]]}, {"site": "O1", "mean": -1.73, "tensor": [[-1.56, -0.32, -0.22], [-0.28, -1.92, -0.34], [-0.14, -0.23, -1.71]]}, {"site": "O2", "mean": -1.85, "tensor": [[-1.69, 0.03, 0.4], [0.02, -1.63, -0.46], [0.35, -0.54, -2.22]]}], "infrared_active_frequencies_cm-1": [87, 119, 129, 191, 220, 230, 239, 279, 289, 309, 318, 352, 378, 394, 428, 450, 477, 491, 537, 599, 636], "permittivity_that_each_adds": [1.47, 1.18, 0.8, 0.05, 0.07, 0.04, 0.34, 0.17, 0.08, 0.09, 0.0, 1.06, 0.43, 0.43, 0.05, 0.04, 0.03, 0.25, 0.2, 0.19, 0.04], "other_optical_frequencies_cm-1": [113, 131, 144, 168, 187, 201, 218, 225, 246, 272, 283, 294, 308, 318, 368, 374, 398, 412, 471, 483, 557, 564, 600, 664], "highest_polar_longitudinal_frequency_cm-1": 682}, "structure": {"cell": {"a": 5.772, "b": 6.566, "c": 5.427, "beta": 109.46}, "sites": [["Na", "2e", 0, 0.1018, 0.25], ["Na", "2e", 0, 0.6249, 0.25], ["Na", "2f", 0.5, 0.8851, 0.25], ["Sb", "2f", 0.5, 0.3684, 0.25], ["O", "4g", 0.2723, 0.1667, 0.0409], ["O", "4g", 0.3036, 0.4032, 0.5009]], "relaxed_in": "r²SCAN", "starting_structure": "a measured one from the Crystallography Open Database"}, "ground_state": {"method": "r²SCAN", "program": "dft", "energy_above_hull_meV_per_atom": 0, "magnetic_order": "none"}, "notes_on_the_results": {"notes": ["Of the 7.02 that the ions add to the mean permittivity, 1.47 comes from the vibration at 87 cm⁻¹ (kinetic energy 86% Na and 10% Sb), 1.18 from that at 119 cm⁻¹ (85% Na) and 1.06 from that at 352 cm⁻¹ (58% O and 35% Na). The polar vibrations' mean frequency, weighted by what each adds and taken over inverse squares, is 140 cm⁻¹.", "The lowest optical vibration's kinetic energy is 86% Na and 10% Sb, and the highest one's 92% O.", "The structure's symmetry forbids piezoelectricity."]}, "run_times": {"this_property": ["r²SCAN DFPT Γ-point phonons, permittivity and Born charges with their ground state (16 atoms, 48 k-points, further k-points of its own for the field's response): 85 s on 4 vCPUs (AMD EPYC 9R45)."]}}